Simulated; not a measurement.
{"formula": "Sc6TeSe3", "space_group": "P2_1/m", "property": "Bader charges", "method": {"name": "r²SCAN, with Bader's analysis of the density", "program": "our DFT code", "known_error": "In our tests on over 100 crystals, our DFT code's and VASP's mean charges of an element differed by 0.01 e in the median, and by about 0.3 e at most, in perchlorates, where our DFT code's match a calculation with all the electrons."}, "notes": ["Sites are numbered by element in the order of the structure's list, and are given only where an element's atoms differ by 0.05 e or more.", "A Bader charge is not an oxidation state: in a salt it's usually smaller, and in an alloy it also counts how the atoms share the space.", "Our own script averages the atoms' charges, and gives any maximum of the density on a bond between two like atoms of a non-metal or metalloid to those atoms.", "Electrons between the atoms, as in an electride, count as an atom's unless the density has a maximum there.", "The values leave out spin–orbit coupling.", "The remaining notes are on the crystal's structure and ground state.", "r²SCAN can give a metal moments that are too large, or that the real one lacks, and can choose the wrong order."], "caution": "The crystal's structure or ground state is in some doubt; see the notes after the results.", "structure": {"cell": {"a": 11.432, "b": 3.799, "c": 11.263, "beta": 113.84}, "sites": [["Sc", "2e", 0.0361, 0.25, 0.3901], ["Sc", "2e", 0.1268, 0.25, 0.9498], ["Sc", "2e", 0.3919, 0.25, 0.5234], ["Sc", "2e", 0.5713, 0.25, 0.9125], ["Sc", "2e", 0.7197, 0.25, 0.2734], ["Sc", "2e", 0.7666, 0.25, 0.7533], ["Te", "2e", 0.4415, 0.25, 0.2873], ["Se", "2e", 0.0526, 0.25, 0.1541], ["Se", "2e", 0.3368, 0.25, 0.9076], ["Se", "2e", 0.7864, 0.25, 0.5279]], "relaxed_in": "r²SCAN", "starting_structure": "a calculated one from the Alexandria database"}, "values": {"mean_charges_e": {"Sc": 1.2, "Te": -1.89, "Se": -1.76}, "charges_of_unlike_sites_e": {"Sc1": 0.84, "Sc2": 1.37, "Sc3": 1.28, "Sc4": 1.34, "Sc5": 1.18, "Sc6": 1.16, "Se1": -1.67, "Se2": -1.81, "Se3": -1.8}, "mean_basin_volumes_Å3": {"Sc": 16.0, "Te": 36.5, "Se": 30.4}}, "ground_state": {"method": "r²SCAN", "program": "our DFT code", "energy_above_hull_meV_per_atom": 89, "magnetic_order": "ferromagnetic", "kind_of_order_is_decided_in_this_method": false}, "notes_on_the_results": {"notes": ["The remaining notes are on the crystal's structure and ground state.", "The magnetic order is undecided, since the lowest states are too close to rank with confidence."]}, "run_times": {"this_property": ["Our DFT code, r²SCAN single point with Bader charges (20 atoms, 216 k-points, spin-polarised): 2.1 min on 16 vCPUs (AMD EPYC)."]}}